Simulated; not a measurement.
{"formula": "La2ZnTiO6", "space_group": "P2_1/c", "property": "elastic stiffness", "method": {"name": "r²SCAN, from the stresses under strains of about 1% with the atoms relaxed, at 0 K", "program": "dft", "known_error": "In our tests of r²SCAN on semiconductors and insulators without moments, the bulk modulus was typically 6% from the measured one (167 crystals), and the shear modulus 4%, mostly too high (57)."}, "notes": ["The constants are the independent ones, in Voigt's notation, with x along a and y in the plane of a and b.", "The first three moduli are a polycrystal's, as Hill's means of Reuss's and Voigt's bounds, and they give the sound speeds and the Debye temperature. The hydrostatic bulk modulus is a single crystal's, in the limit of zero pressure. The minimum conductivity is Cahill's estimate of what vibrations alone would carry in the same solid fully disordered, at high temperature, and isn't the crystal's.", "An elastically stable crystal can still have unstable vibrations.", "The remaining notes are on the crystal's structure and ground state.", "In a wide-gap oxide of Ti, V, Nb, Ta, Mo or W, the gap in r²SCAN is typically 0 to 15% below the measured edge of absorption, by our tests."], "structure": {"cell": {"a": 5.568, "b": 5.629, "c": 9.651, "beta": 125.17}, "sites": [["La", "4e", 0.2572, 0.0387, 0.7492], ["Zn", "2a", 0, 0, 0], ["Ti", "2d", 0.5, 0, 0.5], ["O", "4e", 0.1773, 0.0205, 0.2588], ["O", "4e", 0.2628, 0.7023, 0.0421], ["O", "4e", 0.3433, 0.2192, 0.0446]], "relaxed_in": "r²SCAN", "starting_structure": "a measured one from the Crystallography Open Database"}, "values": {"bulk_modulus_GPa": 165, "shear_modulus_GPa": 72.8, "young_modulus_GPa": 190, "poisson_ratio": 0.31, "elastically_stable": true, "elastic_constants_GPa": {"C11": 285, "C12": 118, "C13": 136, "C22": 220, "C23": 119, "C33": 252, "C44": 93.8, "C55": 86.9, "C66": 62.0, "C15": -2.6, "C25": 2.5, "C35": -0.7, "C46": -2.6}, "density_g_per_cm3": 6.54, "hydrostatic_bulk_modulus_GPa": 164, "bulk_modulus_bounds_GPa": [164, 167], "shear_modulus_bounds_GPa": [71.4, 74.2], "universal_anisotropy_index": 0.21, "bulk_over_shear_modulus": 2.27, "young_moduli_along_x_y_z_GPa": [194, 150, 164], "linear_compressibilities_along_x_y_z_per_TPa": [1.48, 2.74, 1.88], "longitudinal_sound_speed_km_per_s": 6.33, "transverse_sound_speed_km_per_s": 3.33, "mean_sound_speed_km_per_s": 3.73, "debye_temperature_K": 480, "minimum_lattice_thermal_conductivity_W_per_m_K": 1.4}, "ground_state": {"method": "r²SCAN", "program": "dft", "energy_above_hull_meV_per_atom": 0, "magnetic_order": "none"}, "run_times": {"this_property": ["r²SCAN relaxation in a fixed cell for the elastic constants, 9 runs (20 atoms, 72 k-points): from 19 s (2 steps) to 4.0 min (5 steps) on 4 vCPUs, summing to 9.0 min."]}}